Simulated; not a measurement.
{"formula": "InCr5Se8", "space_group": "F-43m", "property": "relaxed structure and formation energy", "method": {"name": "r²SCAN", "program": "dft", "known_error": "On magnetic metals in our tests, it missed measured formation enthalpies by 0.08 eV per atom and volumes by 2% on average. Its competing phases and elements may have used any of our builds. Put on one zero, their energies agreed within 0.13 meV per atom in nine of ten, but about one magnetic run in fifty ended in another state."}, "notes": ["A learned potential took the relaxation's first steps, and DFT finished it. No distortion of lower symmetry was looked for, except any that an order of spins or orbitals brings, so the crystal may be unstable against one.", "The hull is built from a list of measured and predicted phases of these elements, in the same method. Most of those were relaxed by a learned potential and then loosely by DFT, which in a few left the potential's cell as it was.", "In our tests the cohesive energies of 22 transition metals missed by 0.4 eV per atom on average, and a compound carries its elements' errors in proportion.", "A label such as Cr1 counts that element's sites, in the structure's order.", "r²SCAN can give a metal moments that are too large, or that the real one lacks, and can choose the wrong order.", "r²SCAN's large moments on Cr made several metals' volumes over 5% too large in our tests."], "caution": "Some of these results are doubtful; see the notes after them.", "structure": {"cell": {"a": 10.749}, "sites": [["In", "4a", 0, 0, 0], ["Cr", "4c", 0.25, 0.25, 0.25], ["Cr", "16e", 0.6213, 0.6213, 0.6213], ["Se", "16e", 0.3853, 0.3853, 0.3853], ["Se", "16e", 0.8611, 0.8611, 0.8611]], "relaxed_in": "r²SCAN", "before_relaxation": {"source": "a guess, made by putting other elements into a known structure and scaling its cell", "space_group": "F-43m", "cell": {"a": 10.716}, "sites": [["In", "4a", 0, 0, 0], ["Cr", "4c", 0.25, 0.25, 0.25], ["Cr", "16e", 0.6223, 0.6223, 0.6223], ["Se", "16e", 0.3847, 0.3847, 0.3847], ["Se", "16e", 0.8644, 0.8644, 0.8644]]}}, "values": {"formation_energy_eV_per_atom": -0.81, "energy_above_hull_meV_per_atom": 0, "cohesive_energy_eV_per_atom": 3.67, "band_gap_eV": 0.0, "states_at_fermi_level_per_eV_per_atom": 0.02, "unenhanced_sommerfeld_coefficient_mJ_per_K2_per_mol_of_atoms": 0.05, "density_g_per_cm3": 5.38, "volume_Å3_per_atom": 22.18, "magnetic_order": "ferromagnetic", "kind_of_order_is_decided_in_this_method": true, "net_moment_μB_per_formula_unit": 16.99, "dimensions_of_bonding": 3, "is_polar": false, "nearest_neighbours_Å": {"Cr–Se": 2.52, "In–Se": 2.59}, "neighbours": {"In": "4 Se at 2.59 Å [InSe₄ tetrahedron]", "Cr1": "4 Se at 2.52 Å [CrSe₄ tetrahedron]", "Cr2": "6 Se (3 at 2.54 and 3 at 2.59 Å) [CrSe₆ octahedron, angles 81 to 96°]", "Se1": "4 Cr (1 at 2.52 and 3 at 2.54 Å)", "Se2": "1 In at 2.59 Å and 3 Cr at 2.59 Å"}, "shortest_distances_of_other_pairs_Å": {"Cr–Cr": 3.69}, "lowest_mixture_of_other_formulas": [{"formula": "Cr3Se4", "space_group": "C2/m", "share_of_atoms": 0.5, "formation_energy_eV_per_atom": -0.826, "structure_is_from": "the Materials Project"}, {"formula": "Cr2Se3", "space_group": "R-3", "share_of_atoms": 0.357, "formation_energy_eV_per_atom": -0.834, "structure_is_from": "the Materials Project"}, {"formula": "InSe", "space_group": "P6_3/mmc", "share_of_atoms": 0.143, "formation_energy_eV_per_atom": -0.682, "structure_is_from": "the Materials Project"}], "energy_above_that_mixture_meV_per_atom": -1}, "notes_on_the_results": {"notes": ["The states at the Fermi level are averaged over about 0.1 eV. Its bands overlap so little that this average may be what gives it most of them, so they and the Sommerfeld coefficient are only rough.", "Through its 4 Se, In shares corners with 12 Cr. Through its 4 Se, Cr1 shares corners with 12 Cr (Cr–Se–Cr 123°). Through its 6 Se, Cr2 shares edges with 6 Cr, and corners with 3 In and 3 Cr (Cr–Se–Cr 123°).", "The formation energy is relative to tetragonal In, antiferromagnetic bcc Cr and trigonal Se.", "Another structure of this formula, one built by analogy with a form of InCr₅S₈, in space group Cm, lies 16 meV per atom above the crystal.", "The Cr ions lie on a symmetry axis and, by a rough count from the net moment, may have their d level partly filled, and no run started from a Jahn–Teller distortion that alternates from ion to ion. So r²SCAN could have missed a gap that needs such a distortion, or an order of the orbitals or charges.", "It has no gap, as the valence and conduction bands overlap, by at least 0.13 eV.", "Its bands, in r²SCAN, touch or overlap only slightly, and that functional can close a real gap."]}, "run_times": {"relaxation_and_ground_state": ["The learned potential PET-OMat, first guess at the structure, which DFT may not use (14 atoms): 8 s on 4 vCPUs (AMD EPYC).", "r²SCAN single point, 4 runs (14 atoms, spin-polarised): from 30 s (3×3×3 k-mesh) to 62 s (6×6×6 k-mesh, light settings) on 4 vCPUs (Intel Xeon), summing to 2.8 min.", "r²SCAN single point, 9 runs (spin-polarised): from 9 s (28 atoms, 64 k-points) to 25 s (28 atoms, 108 k-points, light settings) on 16 vCPUs (AMD EPYC), summing to 2.4 min.", "r²SCAN relaxation, 2 runs (spin-polarised, 5 steps): 11 s (14 atoms, 5×5×5 k-mesh) and 14 s (28 atoms, 32 k-points) on 16 vCPUs (AMD EPYC).", "r²SCAN single point with band energies, 5 runs (14 atoms, 7×7×7 k-mesh, spin-polarised): from 12 s (bands at 12 k-points) to 72 s (bands at 109 k-points) on 16 vCPUs, summing to 2.3 min.", "Together these used 92 vCPU-minutes."]}}